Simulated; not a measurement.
{"formula": "K2Zn2Be2Si3O11", "space_group": "Imma", "property": "refractive index and optical absorption", "method": {"name": "r²SCAN by independent particles, moved to HSE06's gap, without excitons, local fields, phonons or spin–orbit coupling", "program": "dft", "known_error": "In our tests on 54 crystals with direct gaps over 1.2 eV, it missed the refractive index measured below the gap by 3% on average, while Abbe numbers were about a quarter too high, and absorption near the edge was often only half the measured."}, "notes": ["The remaining notes are on the crystal's structure and ground state.", "The gap in r²SCAN is typically 20 to 30% too narrow, by our tests."], "values": {"refractive_index_at_long_wavelengths": 1.61, "electronic_permittivity": 2.61, "refractive_index_at_589_nm": 1.63, "refractive_index_at_589_nm_by_polarisation": {"along a": 1.64, "along b": 1.62, "along c": 1.62}, "birefringence_at_long_wavelengths": 0.016, "birefringence_at_589_nm": 0.017, "abbe_number": 68, "onset_of_direct_absorption_at_1_per_μm_eV": 6.13, "onset_above_band_gap_eV": 0.59, "onset_of_direct_absorption_at_10_per_μm_eV": 6.93, "direct_absorption_at_589_nm_per_μm": 0, "efficiency_of_an_ideal_solar_cell_0.5_μm_thick_by_direct_absorption_percent": 0.0}, "structure": {"cell": {"a": 6.754, "b": 9.63, "c": 14.974}, "sites": [["K", "4e", 0, 0.25, 0.0507], ["K", "4e", 0, 0.25, 0.6377], ["Zn", "8g", 0.25, 0.0995, 0.25], ["Be", "8f", 0.3255, 0, 0], ["Si", "4e", 0, 0.25, 0.4022], ["Si", "8h", 0, 0.0901, 0.8657], ["O", "4e", 0, 0.25, 0.8259], ["O", "8h", 0, 0.0092, 0.2243], ["O", "8h", 0, 0.1115, 0.464], ["O", "8i", 0.1974, 0.25, 0.3391], ["O", "16j", 0.1995, 0.0652, 0.9209]], "relaxed_in": "r²SCAN", "starting_structure": "a measured one from the Crystallography Open Database"}, "ground_state": {"method": "r²SCAN", "program": "dft", "energy_above_hull_meV_per_atom": 0, "magnetic_order": "none"}, "notes_on_the_results": {"notes": ["Every transition is moved up by 1.19 eV, which makes the least direct gap 5.53 eV, as in HSE06. That is also its band gap.", "The transition across r²SCAN's least direct gap, at Γ, is forbidden or nearly so: its Kane energy 2|p|²/m is under 0.01 eV. The first transition at that point whose mean Kane energy is 1 eV or more lies 0.73 eV higher.", "Direct absorption that is under 1 per μm, but can still matter in a thick piece, begins at the least direct gap of 5.53 eV.", "Some polarisation reaches 1 per μm at 5.97 eV, and at 6.34 eV all of them do, a spread of 0.37 eV. By axis, it is first reached at 5.97 eV along a, 6.25 eV along b and 6.34 eV along c.", "Up to 13 eV, the mean ε₂, smoothed, has peaks of 0.79 at 7.2 eV and 2.7 at 11.2 eV.", "The onsets share the error of HSE06's gap. In our tests on crystals other than halides to which it gave 4 to 6 eV, HSE06 missed 14 measured band gaps by 0.4 eV on average, nearly always too narrow, and 28 edges of absorption by as much, either way."]}, "run_times": {"this_property": ["HSE06 single point with band energies (40 atoms, 16 k-points, bands at 3 k-points): 42 s on 16 vCPUs (AMD EPYC).", "r²SCAN single point with independent-particle optics, 2 runs (40 atoms, 32 k-points): 51 s (1 k-point for the optics, 65 empty bands) and 15 min (109 empty bands) on 4 vCPUs (AMD EPYC).", "Together these used 74 vCPU-minutes."]}}